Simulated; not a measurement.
{"molecule": "TaO2Br", "what": "How bromodioxotantalum ionises, takes up an electron and breaks into ions, in the gas", "formula": "BrO2Ta", "about": "Each species is calculated as one molecule in vacuum, in its lowest form found. Molecules are chosen to fill series, and some have never been made.", "series": ["The ions of MO2Br, in the gas", "The ions of TaO2X, in the gas", "The ions of TaOₙBr, in the gas", "Ions by the loss of O from MO2Br, in the gas", "Ions by the loss of O from TaO2X, in the gas", "Ions by the loss of Br from MO2Br, in the gas", "Ions by the loss of X from TaO2X, in the gas", "Ions by the loss of Br from TaOₙBr, in the gas"], "method": {"program": "PySCF 2.15.1, with density fitting. Our own code converges most of its orbitals, by direct minimisation, moves the atoms, and does some of its sums in a faster order.", "structures": "Relaxed in ωB97X-D3(BJ) and def2-TZVP (def2-SVP on C and H past 12 atoms), with core potentials beyond Kr, and with diffuse s and p functions for an anion. Differences of its forces gave the harmonic vibrations. Hirshfeld's charges and spins rest on spherical, spin-restricted Hartree–Fock atoms in their ground configurations, with fractional fillings.", "search": "A neutral's shapes, conformers and spins were searched with the learned potential OrbMol-v2, and then with DFT. Each ion was relaxed in its likely spins, first in def2-SVP, from the neutral's structure, from forms that the potential proposed and, with up to 8 atoms, from stretched and bent ones. It's the lowest form that any start reached, even if its bonds changed. Other isomers weren't searched for, and may lie lower.", "energies": "Differences of single points on those structures, with all electrons and scalar relativity (X2C), in x2c-TZVPPall with diffuse s, p and d functions (on H, x2c-TZVPall with a diffuse s). Each electronic state is the lowest found in ωB97X-D3(BJ), and the other methods start from it. Open shells are unrestricted, and so is a singlet where that was found to lower it. The main method is ωB97M-V, whose VV10 term is added after convergence, and B2GP-PLYP is a double hybrid. Each species has the spin that is lowest in ωB97M-V, unless all three other functionals put another lower. PBE0, and r²SCAN more so, tend to spread a hole or an extra electron too widely, which makes such ions too stable. An anion counts only if it holds its electron, in ωB97M-V and at its own structure, since the energy of one that doesn't depends on the basis.", "CCSD(T)": "On BHandHLYP's determinant of the same state, in x2c-QZVPPall with diffuse s to f functions (on H, x2c-TZVPPall with diffuse s and p). The empty orbitals are cut to the natural ones with fillings over about 10⁻⁴, and MP2 adds the rest. The valence is correlated, with the outer core of groups 1 to 12 and the filled d shell of groups 13 and 14. It isn't extrapolated to a complete basis.", "shared_terms": "Every method's value includes the same spin–orbit shift, from two-component X2C with Boettger's screening, in a split-valence basis, with 30% exact and 70% non-collinear Slater exchange, whose spin part is scaled where a transition metal's spin would otherwise change. In tests that scaling itself lowered a state by up to 0.14 eV (2% of an ionisation energy), and which states had it isn't recorded. The shift can also miss much of a degenerate level's lowering, which matters most in small radicals of heavy metals. Adiabatic values and thresholds are for 0 K, with the same unscaled zero-point energies. Vertical ones have none. An affinity is positive where the anion lies below the neutral."}, "checks_against_measurements": ["On 24 measured vertical ionisation energies of transition metals' compounds (d⁰ and d¹⁰ halides and oxides, metallocenes and two carbonyls), ωB97M-V is off by a mean of 0.22 eV (2.3%), which passes the limit of 5% that was set beforehand, as do its trends. It had no case like this one, so this counts as unchecked.", "On 23 measured adiabatic ionisation energies of transition metals' compounds (small oxides, carbonyls, Cp compounds and three monofluorides), ωB97M-V is off by a mean of 0.22 eV (2.9%), which passes the limit of 5% that was set beforehand, as do its trends. It had no case like this one, so this counts as unchecked.", "On 36 measured adiabatic electron affinities of transition metals' compounds (mostly oxides and carbonyls, with only two halides), ωB97M-V is off by a mean of 0.20 eV (9.8%), which passes the limit of 12% that was set beforehand, as do its trends. It had no case like this one, so this counts as unchecked.", "On 14 measured vertical detachment energies (two thirds of them of metal halides' closed-shell anions), ωB97M-V is off by a mean of 0.13 eV (2.7%), but that is too few to judge. It gave no value for 1 more. Its mean signed error is -2.0%, and its largest is 0.22 eV. Its differences between related molecules are 17% off, and 5 of the 5 that are clearly not zero have the right sign. The other methods' mean errors are PBE0-D3(BJ) 11.1% on 14, r²SCAN-D4 15.0% on 14, B2GP-PLYP-D3(BJ) 5.4% on 14, CCSD(T) 1.2% on 14.", "On 16 measured thresholds of dissociative ionisation (of halomethanes, three hydrides and three carbonyls), ωB97M-V is off by a mean of 0.25 eV (2.1%), which passes the limit of 3% that was set beforehand, as do its trends. It had no case like this one, so this counts as unchecked.", "Vertical affinities and the other thresholds have no check of their own."], "check_of_the_search": "120 of these molecules, of up to 25 atoms, were drawn at random and calculated again from other starts, with twice the search. Of 63 main-group ones, 59 kept their ionisation energies and adiabatic affinity within 0.05 eV (about 0.5% of an ionisation energy), and in 1 a value changed by over 0.2 eV or only one search found the ion. Of 57 with a transition metal, 54 kept their ionisation energies and adiabatic affinity within 0.05 eV (about 0.5% of an ionisation energy), and in none a value changed by over 0.2 eV or only one search found the ion.", "check_in_a_second_code": "Psi4 1.11 repeated ωB97M-V's single points for 56 small molecules drawn at random, from its own first guess and with no search for the electronic state. Of 99 adiabatic ionisation energies and affinities, 88 agree within 0.02 eV (about 0.2% of an ionisation energy, or 1% of an affinity), and 9 differ by over 0.1 eV. In 8 of those Psi4's total energies are the higher, as they would be if it stopped in a higher state. The median difference is 0.3 meV. ", "doubts": ["Some of these results are doubtful; see the notes after them."], "ionisation": {"vertical_ionisation_energy": {"eV": {"ωB97M-V": 10.75, "PBE0-D3(BJ)": 10.51, "r²SCAN-D4": 10.35, "B2GP-PLYP-D3(BJ)": 10.99, "CCSD(T)": 10.78}, "agreement": "They agree on its sign, and span 0.64 eV (6% of ωB97M-V's).", "of_which_eV": {"spin–orbit": 0.0}}, "adiabatic_ionisation_energy": {"eV": {"ωB97M-V": 10.43, "PBE0-D3(BJ)": 10.24, "r²SCAN-D4": 10.15, "B2GP-PLYP-D3(BJ)": 10.54, "CCSD(T)": 10.48}, "agreement": "They agree on its sign, and span 0.39 eV (4% of ωB97M-V's).", "of_which_eV": {"zero-point": -0.02, "spin–orbit": 0.0}}, "the_ion's_relaxation_from_the_neutral's_structure_in_ωB97M-V_eV": -0.31, "the_orbital_that_is_emptied_in_ωB97M-V": {"percent_on": {"O 2p": 96}, "rms_radius_Å": 1.7, "without_that_electron_it_is_a": "doublet"}}, "attachment": {"vertical_electron_affinity": {"eV": {"ωB97M-V": 2.63, "PBE0-D3(BJ)": 2.64, "r²SCAN-D4": 2.64, "B2GP-PLYP-D3(BJ)": 2.52, "CCSD(T)": 2.6}, "agreement": "They agree on its sign, and span 0.12 eV (5% of ωB97M-V's).", "of_which_eV": {"spin–orbit": 0.01}}, "adiabatic_electron_affinity": {"eV": {"ωB97M-V": 2.79, "PBE0-D3(BJ)": 2.76, "r²SCAN-D4": 2.77, "B2GP-PLYP-D3(BJ)": 2.68, "CCSD(T)": 2.78}, "agreement": "They agree on its sign, and span 0.11 eV (4% of ωB97M-V's).", "of_which_eV": {"zero-point": 0.02, "spin–orbit": -0.02}}, "anion's_vertical_detachment_energy": {"eV": {"ωB97M-V": 3.0, "PBE0-D3(BJ)": 3.01, "r²SCAN-D4": 3.02, "B2GP-PLYP-D3(BJ)": 2.85, "CCSD(T)": 2.92}, "agreement": "They agree on its sign, and span 0.17 eV (6% of ωB97M-V's).", "of_which_eV": {"spin–orbit": 0.01}}, "the_ion's_relaxation_from_the_neutral's_structure_in_ωB97M-V_eV": -0.16, "the_extra_electron's_orbital_in_the_relaxed_anion_in_ωB97M-V": {"percent_on": {"Ta 5d": 51, "Ta 6s": 37, "O 2p": 4, "beyond the free atoms' filled and partly filled shells": 6}, "rms_radius_Å": 1.6, "without_that_electron_it_is_a": "singlet"}}, "breaking": {"a_threshold_is": "The least energy that an electron has to bring, for two parts at rest in their lowest forms. An ion can appear later than that, since no barrier or rate of breaking is calculated, and attachment happens only at the molecule's resonances, which aren't calculated either. A negative threshold means that the step gives out energy. To break a bond into neutrals or an ion pair, an electron usually has to excite the molecule first, which can take several eV more than the energy given. Only the breaks that are listed were calculated, and another, such as one within a ligand or the loss of H2 or HX, may need less.", "breaks": [{"parts": [{"species": "TaOBr", "name": "bromooxotantalum", "spins": {"TaOBr": "triplet", "TaOBr⁺": "doublet", "TaOBr⁻": "doublet"}, "in_ωB97M-V_eV": {"adiabatic ionisation energy": 7.86, "adiabatic electron affinity": 1.96}}, {"species": "O", "name": "oxygen atom", "spins": {"O": "triplet", "O⁺": "quartet", "O⁻": "doublet"}, "in_ωB97M-V_eV": {"adiabatic ionisation energy": 13.79, "adiabatic electron affinity": 1.47}}], "thresholds": [{"bond dissociation energy at 0 K": "TaO2Br → TaOBr + O", "eV": {"ωB97M-V": 6.91, "PBE0-D3(BJ)": 6.79, "r²SCAN-D4": 7.05, "B2GP-PLYP-D3(BJ)": 7.11, "CCSD(T)": 7.04}, "agreement": "They agree on its sign, and span 0.32 eV (5% of ωB97M-V's).", "of_which_eV": {"zero-point": -0.09, "spin–orbit": -0.05}}, {"dissociative ionisation": "e⁻ + TaO2Br → TaOBr⁺ + O + 2 e⁻", "eV": {"ωB97M-V": 14.77, "PBE0-D3(BJ)": 14.63, "r²SCAN-D4": 14.87, "B2GP-PLYP-D3(BJ)": 14.83, "CCSD(T)": 14.82}, "agreement": "They agree on its sign, and span 0.24 eV (2% of ωB97M-V's).", "of_which_eV": {"zero-point": -0.08, "spin–orbit": 0.03}, "dissociation_energy_of_TaO2Br⁺_into_these_in_ωB97M-V_eV": 4.34}, {"dissociative ionisation": "e⁻ + TaO2Br → TaOBr + O⁺ + 2 e⁻", "eV": {"ωB97M-V": 20.7, "PBE0-D3(BJ)": 20.61, "r²SCAN-D4": 20.74, "B2GP-PLYP-D3(BJ)": 20.76, "CCSD(T)": 20.54}, "agreement": "They agree on its sign, and span 0.22 eV (1% of ωB97M-V's).", "of_which_eV": {"zero-point": -0.09, "spin–orbit": -0.05}, "dissociation_energy_of_TaO2Br⁺_into_these_in_ωB97M-V_eV": 10.27}, {"dissociative attachment": "e⁻ + TaO2Br → TaOBr⁻ + O", "eV": {"ωB97M-V": 4.95, "PBE0-D3(BJ)": 5.04, "r²SCAN-D4": 5.28, "B2GP-PLYP-D3(BJ)": 5.25, "CCSD(T)": 5.03}, "agreement": "They agree on its sign, and span 0.33 eV (7% of ωB97M-V's).", "of_which_eV": {"zero-point": -0.1, "spin–orbit": -0.14}, "dissociation_energy_of_TaO2Br⁻_into_these_in_ωB97M-V_eV": 7.74}, {"dissociative attachment": "e⁻ + TaO2Br → TaOBr + O⁻", "eV": {"ωB97M-V": 5.44, "PBE0-D3(BJ)": 5.42, "r²SCAN-D4": 5.56, "B2GP-PLYP-D3(BJ)": 5.74, "CCSD(T)": 5.65}, "agreement": "They agree on its sign, and span 0.32 eV (6% of ωB97M-V's).", "of_which_eV": {"zero-point": -0.09, "spin–orbit": -0.05}, "dissociation_energy_of_TaO2Br⁻_into_these_in_ωB97M-V_eV": 8.23}, {"ion pair": "e⁻ + TaO2Br → TaOBr⁺ + O⁻ + e⁻", "eV": {"ωB97M-V": 13.3, "PBE0-D3(BJ)": 13.27, "r²SCAN-D4": 13.38, "B2GP-PLYP-D3(BJ)": 13.46, "CCSD(T)": 13.43}, "agreement": "They agree on its sign, and span 0.19 eV (1% of ωB97M-V's).", "of_which_eV": {"zero-point": -0.08, "spin–orbit": 0.03}}]}, {"parts": [{"species": "TaO2", "name": "tantalum dioxide", "spins": {"TaO2": "doublet", "TaO2⁺": "singlet", "TaO2⁻": "singlet"}, "in_ωB97M-V_eV": {"adiabatic ionisation energy": 8.6, "adiabatic electron affinity": 2.3}}, {"species": "Br", "name": "bromine atom", "spins": {"Br": "doublet", "Br⁺": "triplet", "Br⁻": "singlet"}, "in_ωB97M-V_eV": {"adiabatic ionisation energy": 11.71, "adiabatic electron affinity": 3.23}}], "thresholds": [{"bond dissociation energy at 0 K": "TaO2Br → TaO2 + Br", "eV": {"ωB97M-V": 3.93, "PBE0-D3(BJ)": 3.89, "r²SCAN-D4": 3.97, "B2GP-PLYP-D3(BJ)": 3.97, "CCSD(T)": 3.91}, "agreement": "They agree on its sign, and span 0.08 eV (2% of ωB97M-V's).", "of_which_eV": {"zero-point": -0.03, "spin–orbit": -0.13}}, {"dissociative ionisation": "e⁻ + TaO2Br → TaO2⁺ + Br + 2 e⁻", "eV": {"ωB97M-V": 12.53, "PBE0-D3(BJ)": 12.61, "r²SCAN-D4": 12.7, "B2GP-PLYP-D3(BJ)": 12.53, "CCSD(T)": 12.46}, "agreement": "They agree on its sign, and span 0.24 eV (2% of ωB97M-V's).", "of_which_eV": {"zero-point": -0.02, "spin–orbit": -0.14}, "dissociation_energy_of_TaO2Br⁺_into_these_in_ωB97M-V_eV": 2.1}, {"dissociative ionisation": "e⁻ + TaO2Br → TaO2 + Br⁺ + 2 e⁻", "eV": {"ωB97M-V": 15.64, "PBE0-D3(BJ)": 15.64, "r²SCAN-D4": 15.78, "B2GP-PLYP-D3(BJ)": 15.64, "CCSD(T)": 15.58}, "agreement": "They agree on its sign, and span 0.20 eV (1% of ωB97M-V's).", "of_which_eV": {"zero-point": -0.03, "spin–orbit": -0.18}, "dissociation_energy_of_TaO2Br⁺_into_these_in_ωB97M-V_eV": 5.22}, {"dissociative attachment": "e⁻ + TaO2Br → TaO2⁻ + Br", "eV": {"ωB97M-V": 1.63, "PBE0-D3(BJ)": 1.83, "r²SCAN-D4": 2.05, "B2GP-PLYP-D3(BJ)": 1.82, "CCSD(T)": 1.49}, "agreement": "They agree on its sign, and span 0.56 eV (34% of ωB97M-V's).", "of_which_eV": {"zero-point": -0.04, "spin–orbit": -0.12}, "dissociation_energy_of_TaO2Br⁻_into_these_in_ωB97M-V_eV": 4.42}, {"dissociative attachment": "e⁻ + TaO2Br → TaO2 + Br⁻", "eV": {"ωB97M-V": 0.7, "PBE0-D3(BJ)": 0.63, "r²SCAN-D4": 0.64, "B2GP-PLYP-D3(BJ)": 0.74, "CCSD(T)": 0.65}, "agreement": "They agree on its sign, and span 0.11 eV (16% of ωB97M-V's).", "of_which_eV": {"zero-point": -0.03, "spin–orbit": 0.02}, "dissociation_energy_of_TaO2Br⁻_into_these_in_ωB97M-V_eV": 3.49}, {"ion pair": "e⁻ + TaO2Br → TaO2⁺ + Br⁻ + e⁻", "eV": {"ωB97M-V": 9.3, "PBE0-D3(BJ)": 9.35, "r²SCAN-D4": 9.38, "B2GP-PLYP-D3(BJ)": 9.3, "CCSD(T)": 9.2}, "agreement": "They agree on its sign, and span 0.18 eV (2% of ωB97M-V's).", "of_which_eV": {"zero-point": -0.02, "spin–orbit": 0.01}}]}], "notes": ["In ωB97M-V the lowest dissociative ionisation here is e⁻ + TaO2Br → TaO2⁺ + Br + 2 e⁻, at 12.53 eV. It's the lowest in the other methods too.", "In ωB97M-V the lowest dissociative attachment here is e⁻ + TaO2Br → TaO2 + Br⁻, at 0.70 eV. It's the lowest in the other methods too."]}, "structures": [{"species": "TaO2Br", "spin": "singlet", "starts_relaxed": {"by the learned potential": 16, "by DFT": 5}, "in_ωB97X-D3(BJ)": {"parts": [{"part": "Ta", "count": 1, "Hirshfeld_charge_e": 0.95}, {"part": "O", "count": 2, "distances_Å": {"Ta–O": 1.722}, "Hirshfeld_charge_e": -0.4}, {"part": "Br", "count": 1, "distances_Å": {"Ta–Br": 2.461}, "Hirshfeld_charge_e": -0.14}], "angles_degrees": {"Br–Ta–O": [113], "O–Ta–O": [108]}, "zero_point_energy_eV": 0.18, "harmonic_wavenumbers_cm⁻¹": "129 155 266 353 969 1033", "atoms_Å": "Ta 0.000 0.000 0.000; O 0.151 -0.539 -1.628; O 1.535 0.603 0.494; Br -0.868 -1.745 1.502"}}, {"species": "TaO2Br⁺", "spin": "doublet", "⟨S²⟩_in_ωB97M-V": 0.77, "starts_relaxed": {"by the learned potential": 20, "by DFT": 8}, "in_ωB97X-D3(BJ)": {"parts": [{"part": "Ta", "count": 1, "Hirshfeld_charge_e": 1.19, "Hirshfeld_spin": -0.08}, {"part": "O", "count": 1, "distances_Å": {"Ta–O": 1.687}, "Hirshfeld_charge_e": -0.21, "Hirshfeld_spin": 0.23}, {"part": "O", "count": 1, "distances_Å": {"Ta–O": 1.842}, "Hirshfeld_charge_e": -0.07, "Hirshfeld_spin": 0.85}, {"part": "Br", "count": 1, "distances_Å": {"Ta–Br": 2.364}, "Hirshfeld_charge_e": 0.1, "Hirshfeld_spin": 0.01}], "angles_degrees": {"Br–Ta–O": [108], "O–Ta–O": [98]}, "zero_point_energy_eV": 0.156, "harmonic_wavenumbers_cm⁻¹": "145 178 218 329 615 1032", "atoms_Å": "Ta 0.000 0.000 0.000; O -0.634 0.489 -1.484; O 0.702 1.623 0.515; Br -1.811 -0.487 1.440"}}, {"species": "TaO2Br⁻", "spin": "doublet", "⟨S²⟩_in_ωB97M-V": 0.75, "starts_relaxed": {"by the learned potential": 20, "by DFT": 8}, "in_ωB97X-D3(BJ)": {"parts": [{"part": "Ta", "count": 1, "Hirshfeld_charge_e": 0.38, "Hirshfeld_spin": 0.97}, {"part": "O", "count": 2, "distances_Å": {"Ta–O": 1.76}, "Hirshfeld_charge_e": -0.53, "Hirshfeld_spin": 0.0}, {"part": "Br", "count": 1, "distances_Å": {"Ta–Br": 2.557}, "Hirshfeld_charge_e": -0.33, "Hirshfeld_spin": 0.03}], "angles_degrees": {"Br–Ta–O": [119], "O–Ta–O": [112]}, "zero_point_energy_eV": 0.16, "harmonic_wavenumbers_cm⁻¹": "83 125 210 315 891 958", "atoms_Å": "Ta 0.000 0.000 0.000; O 0.336 -0.545 -1.640; O 1.350 0.901 0.682; Br -1.386 -1.501 1.538"}}], "notes_on_the_results": {"doubts": ["The methods disagree on the spin of TaOBr: the singlet is lower in ωB97M-V, by up to 0.04 eV. The relaxed TaOBr is taken as the triplet in every method."]}, "run_times": ["search over shapes, conformers and spins, with the learned potential OrbMol-v2, 3 runs (3 to 4 atoms): 12 to 14 s each on 4 vCPUs (AMD EPYC).", "ωB97X-D3(BJ) relaxations of a neutral species, with its vibrations, and its single points in four functionals and with spin–orbit coupling, and its ions at that structure, its Hartree–Fock orbitals and its dipole in small fields, in PySCF, 5 runs (1 to 4 atoms): 18 to 1,538 s each on 4 vCPUs (AMD EPYC).", "CCSD(T) in a quadruple-zeta basis, in PySCF, 12 runs (3 to 4 atoms): 43 to 780 s each on 8 vCPUs (AMD EPYC, Intel Xeon).", "search over the ions' shapes, conformers and spins, with the learned potential OrbMol-v2, 3 runs (3 to 4 atoms): 18 to 22 s each on 4 vCPUs (AMD EPYC).", "ωB97X-D3(BJ) relaxations of a cation, with its vibrations, and its single points in four functionals and with spin–orbit coupling, in PySCF, 5 runs (1 to 4 atoms): 7 to 611 s each on 4 vCPUs (AMD EPYC).", "ωB97X-D3(BJ) relaxations of an anion, with its vibrations, and its single points in four functionals and with spin–orbit coupling, in PySCF, 5 runs (1 to 4 atoms): 10 to 866 s each on 4 vCPUs (AMD EPYC).", "CCSD(T) in a quadruple-zeta basis, in PySCF, 6 runs (1 atoms): 5 to 16 s each on 4 vCPUs (AMD EPYC)."]}